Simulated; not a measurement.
{"material": "amorphous Ge₂₁P₉Se₇₀", "nominal_atomic_percent": {"Ge": 21.0, "P": 9.0, "Se": 70.0}, "how_its_cells_were_made": "A learned potential (a NEP) cooled 6 melts of about 100 atoms (starting temperature 1200 K) at 0.7 K/ps, under 0.3 GPa, and another, PET-MAD, annealed them. VASP, in r²SCAN+rVV10 without spin, then relaxed each glass's atoms and volume at 0 K. The melts were cooled under a load, which was chosen to bring six trial glasses near their measured densities. So fast a quench leaves more disorder than a real glass has, and the composition may really crystallise or unmix.", "cell": "Number 5 of 6. One cell's values scatter about the glass's.", "atoms_in_the_cell": {"Ge": 21, "P": 8, "Se": 69}, "structure": {"method": "A learned potential's quench, last relaxed in r²SCAN+rVV10 by our DFT code.", "cubic_cell_side_angstrom": 14.493, "positions_angstrom": {"Ge": [[5.31, 13.49, 1.24], [6.59, 10.82, 3.11], [1.74, 10.08, 10.17], [8.44, 13.41, 10.19], [5.31, 3.65, 5.97], [13.79, 12.54, 9.14], [1.87, 2.01, 12.3], [12.1, 5.22, 7.01], [4.79, 2.32, 14.33], [8.5, 5.57, 7.24], [2.64, 13.56, 10.45], [6.49, 4.27, 2.61], [8.76, 6.13, 3.51], [13.96, 3.78, 11.57], [14.44, 5.96, 8.84], [10.8, 4.7, 12.68], [11.94, 14.24, 4.77], [12.18, 12.48, 0.63], [10.13, 11.67, 3.63], [12.99, 2.65, 4.59], [1.04, 5.16, 3.48]], "P": [[11.11, 4.98, 1.3], [11.49, 13.3, 11.81], [10.8, 7.92, 11.38], [1.32, 6.77, 0.81], [2.42, 5.15, 6.66], [5.51, 13.73, 8.4], [9.16, 10.16, 10.0], [13.5, 12.51, 4.08]], "Se": [[6.95, 11.93, 11.37], [10.04, 11.98, 9.08], [12.65, 14.4, 10.19], [9.56, 9.77, 12.16], [0.87, 12.39, 5.01], [4.78, 11.4, 0.22], [4.61, 9.97, 4.1], [2.28, 6.27, 8.68], [10.12, 7.03, 1.79], [7.16, 7.26, 8.26], [10.31, 4.65, 8.45], [2.59, 8.46, 1.67], [10.51, 8.61, 9.15], [2.15, 8.11, 11.54], [9.56, 0.1, 11.9], [0.78, 2.87, 3.99], [11.89, 4.76, 4.7], [9.97, 12.69, 1.49], [6.7, 13.19, 3.15], [2.73, 5.21, 1.79], [1.29, 6.6, 5.33], [5.45, 6.11, 9.41], [1.34, 13.66, 8.5], [11.78, 1.37, 3.01], [13.01, 7.37, 7.54], [4.03, 3.0, 12.2], [0.43, 10.67, 14.04], [4.57, 0.42, 10.09], [2.91, 1.87, 1.24], [0.96, 2.6, 10.19], [9.29, 6.27, 11.69], [4.84, 10.9, 6.31], [4.62, 0.13, 6.49], [9.66, 3.74, 0.02], [12.45, 14.29, 13.62], [13.85, 3.88, 7.88], [13.83, 6.14, 11.13], [6.41, 0.6, 14.39], [12.39, 5.82, 14.04], [9.83, 13.32, 5.29], [3.06, 14.05, 1.69], [14.13, 10.88, 10.88], [11.73, 3.01, 11.3], [4.41, 8.54, 12.12], [1.17, 10.33, 1.77], [1.6, 9.84, 7.8], [5.9, 4.36, 0.32], [3.57, 11.42, 10.84], [7.49, 0.38, 8.58], [12.86, 1.13, 6.44], [6.88, 10.24, 9.75], [12.23, 10.59, 3.95], [1.84, 14.17, 12.61], [12.62, 10.3, 14.25], [3.72, 2.23, 7.04], [0.37, 3.23, 13.69], [12.72, 11.64, 7.37], [8.75, 3.76, 3.24], [14.01, 6.52, 2.29], [7.52, 3.46, 6.82], [6.46, 6.57, 3.24], [9.52, 6.99, 5.6], [3.87, 9.17, 7.53], [14.04, 13.1, 1.98], [8.56, 9.96, 4.13], [6.65, 10.12, 0.85], [5.53, 6.53, 11.71], [4.54, 5.86, 6.18], [5.01, 2.85, 3.75]]}}, "density": {"method": "The volume that VASP's r²SCAN+rVV10 gave after the learned potential's quench.", "known_error": "It was about 4% under the measured density in 32 chalcogenide glasses and films.", "g_per_cm3": 3.94}, "thermal_conductivity": {"method": "Calculated by the harmonic theory of Allen and Feldman, in r²SCAN+rVV10 without spin, by our plane-wave PAW DFT code. That relaxed the cell's atoms again at its volume, to 0.003 eV/Å, and found its force constants by perturbation theory, at 300 eV and Γ. They were interpolated to 4×4×4 wavevectors, with the long-ranged forces of the Born charges. A mode's diffusivity sums its couplings to the others by the heat flux, and we gave that sum's delta function a Gaussian's standard deviation of 0.42 meV, which is four spacings of the lower half of the modes. The modes have Bose–Einstein statistics, and the structure is frozen at every temperature. Anharmonicity, the long free paths of sound waves, any electrons' heat and a film's interfaces are left out.", "known_error": "It usually reads low, and it failed its check on changes. For about 35 chalcogenide glasses and films at room temperature, it gave a median of about 0.75 of the measured value, and 0.6 to 1.15 for eight in ten. Most bulk selenides read about 0.7, as did Ge₂Sb₂Te₅, the best-measured film, while one laboratory's films and two Te-rich glasses mostly read high. It followed the changes among bulk Ge–Ga–Se glasses, but among like tellurides it did worse than assuming none. Other temperatures are unchecked, and many such glasses soften or crystallise below 600 K.", "at_300_k_w_per_m_k": 0.142, "along_x_y_and_z_at_300_k_w_per_m_k": [0.165, 0.12, 0.139], "by_temperature_w_per_m_k": {"100 K": 0.125, "150 K": 0.134, "200 K": 0.138, "250 K": 0.14, "300 K": 0.142, "400 K": 0.143, "500 K": 0.143, "600 K": 0.144}}, "dielectric_response": {"method": "Perturbation theory in r²SCAN+rVV10 by our DFT code, on one shifted k-point, with the ions' part from the harmonic modes at Γ. One soft mode can dominate that part in a cell.", "known_error": "These weren't checked against measurements, and defect levels in a quenched cell's gap can inflate them. In 99 chalcogenide cells the electronic constant was a median 6% above that of a method in VASP, and the static one 9%. In this cell, the program warned that the k-points may be too few for this response.", "electronic_dielectric_constant": 6.21, "static_dielectric_constant": 8.49, "mean_born_charges_e": {"Ge": 2.42, "P": 1.4, "Se": -0.9}}, "run_times": ["r²SCAN+rVV10 relaxation, perturbation theory with a field and Allen–Feldman sums in our DFT code (98 atoms): 1,007 s on 16 vCPUs (AMD EPYC)."]}